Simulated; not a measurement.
{"formula": "Ca2Ni3CuAs4", "space_group": "P-4m2", "property": "orbital make-up of the electronic states", "method": {"name": "r²SCAN, with Löwdin's projections of the states", "program": "our DFT code", "known_error": "In our tests on 61 crystals, our DFT code and VASP agreed within 0.05 eV on a centre and 1 point on a share nine times in ten, but another choice of orbitals often changes a share by 10 to 60% of itself, and typically moves a centre by 0.1 eV, or by 0.3 for an early metal's d and 0.7 for a metal's p."}, "notes": ["Our DFT code projects the states on free atoms' orbitals, made orthogonal by Löwdin's method, and our own script averages over energy, so counts and shares are approximate.", "A shell's centre is the mean energy of the middle 80% of its filled states, over all its element's atoms, and its marks are the means around their 10% and 90% points. Its count includes its share of the bonds, so a formally empty shell has one too.", "Energies are from the Fermi level, and states are counted down to −12 eV, or −17 for As 4s and As 4p. A shell may have gaps between its marks, so its centre is a mean and needn't be a level. Weight in a distant band can pull a mark far out, and the centre too.", "Densities of states are of both spins, and are converged to about 5%, except beside narrow peaks and in dips. Those at the Fermi level are averaged over about 0.1 eV, so beside a steep edge they take in its tail.", "The rest of the states lies in shells that aren't named, such as most elements' outer s, or in no orbital, as between the atoms. Most metals' empty p shells aren't projected on, so their neighbours' counts and shares take in part of that weight.", "The empty d shell of Ca is projected on for the shares, and not for the counts.", "The d shell of Ca is wide enough to take in part of the neighbours' states, so its weight at the Fermi level can be too high."], "values": {"filled_shells": {"Ni 3d": {"electrons_per_atom": 8.9, "centre_eV": -2.05, "lower_mark_eV": -3.9, "upper_mark_eV": -0.8}, "Cu 3d": {"electrons_per_atom": 9.7, "centre_eV": -3.29, "lower_mark_eV": -4.4, "upper_mark_eV": -2.1}, "As 4s": {"electrons_per_atom": 1.7, "centre_eV": -11.6, "lower_mark_eV": -13.3, "upper_mark_eV": -6.1}, "As 4p": {"electrons_per_atom": 4.1, "centre_eV": -3.96, "lower_mark_eV": -6.3, "upper_mark_eV": -0.9}}, "states_at_the_fermi_level_per_eV_per_atom": 0.35, "mean_states_per_eV_per_atom_in_ranges_from_the_fermi_level": {"−1.5 to 0 eV": 0.79, "−0.3 to 0 eV": 0.48, "0 to 0.3 eV": 0.33, "0 to 1.5 eV": 0.29}, "shares_at_the_fermi_level_percent": {"Ni 3d": 42, "As 4p": 34, "Ca 3d": 9, "Cu 3d": 4, "As 4s": 4, "the rest": 7}, "states_at_the_fermi_level_per_eV_per_atom_of_its_element": {"Ca 3d": 0.16, "Ni 3d": 0.5, "Cu 3d": 0.13, "As 4s": 0.031, "As 4p": 0.3}}, "structure": {"cell": {"a": 4.136, "c": 9.632}, "sites": [["Ca", "2g", 0, 0.5, 0.2503], ["Ni", "1a", 0, 0, 0], ["Ni", "2g", 0, 0.5, 0.6195], ["Cu", "1b", 0.5, 0.5, 0], ["As", "1c", 0.5, 0.5, 0.5], ["As", "1d", 0, 0, 0.5], ["As", "2g", 0, 0.5, 0.8628]], "relaxed_in": "r²SCAN", "starting_structure": "a calculated one from the Alexandria database"}, "ground_state": {"method": "r²SCAN", "program": "our DFT code", "energy_above_hull_meV_per_atom": 12, "magnetic_order": "none"}, "notes_on_the_results": {"notes": ["Within 1.5 eV of the Fermi level the density of states, per eV and atom and averaged over about 0.1 eV, is highest (1.31) at the lower end of that range. Within 1.5 eV of the Fermi level it is lowest (0.11) at the upper end of that range."]}, "run_times": {"this_property": ["Our DFT code, r²SCAN single point with density of states, 2 runs (10 atoms, 324 k-points, 1,792-point k-mesh for the density of states): 36 to 37 s each on 16 vCPUs (AMD EPYC).", "Of these, the runs added for the analysis of the shells (methods run: r²SCAN) used 9.6 vCPU-minutes.", "Of these, the runs added for the analysis of the Fermi level (methods run: r²SCAN) used 9.9 vCPU-minutes.", "A calculation may also rest on runs that weren't added for it."]}}